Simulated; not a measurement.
{"formula": "ZnS", "space_group": "P3m1", "property": "electric field gradients and quadrupole couplings", "method": {"name": "r²SCAN", "program": "dft", "known_error": "In our tests on 74 crystals, 83 quadrupole couplings of various elements lay typically 10% from the measured ones, and within 25% four times in five, though small ones can be far off."}, "notes": ["The gradients are for atoms at rest. Vzz is the tensor's principal value of largest size. A coupling is the size of eQVzz/h, for the isotope's tabulated quadrupole moment Q (Stone, IAEA, INDC(NDS)-0833, 2021). A site's number counts its element's sites in the structure's order.", "The remaining notes are on the crystal's structure and ground state.", "The gap in r²SCAN is typically 20 to 30% too narrow, by our tests."], "values": {"sites": {"Zn1": {"Vzz_1e21_V_per_m2": 0.041, "asymmetry": 0.0, "Vzz_axis": "along c (towards a neighbouring S)", "isotope": "67Zn", "quadrupole_coupling_size_MHz": 0.122, "highest_NQR_line_MHz": 0.037}, "Zn2": {"Vzz_1e21_V_per_m2": 0.025, "asymmetry": 0.0, "Vzz_axis": "along c (towards a neighbouring S)", "isotope": "67Zn", "quadrupole_coupling_size_MHz": 0.074, "highest_NQR_line_MHz": 0.022}, "Zn3": {"Vzz_1e21_V_per_m2": 0.01, "asymmetry": 0.0, "Vzz_axis": "along c (towards a neighbouring S)", "isotope": "67Zn", "quadrupole_coupling_size_MHz": 0.028, "highest_NQR_line_MHz": 0.008}, "Zn4": {"Vzz_1e21_V_per_m2": -0.075, "asymmetry": 0.0, "Vzz_axis": "along c (towards a neighbouring S)", "isotope": "67Zn", "quadrupole_coupling_size_MHz": 0.22, "highest_NQR_line_MHz": 0.066}, "Zn5": {"Vzz_1e21_V_per_m2": 0.012, "asymmetry": 0.0, "Vzz_axis": "along c (towards a neighbouring S)", "isotope": "67Zn", "quadrupole_coupling_size_MHz": 0.034, "highest_NQR_line_MHz": 0.01}, "Zn6": {"Vzz_1e21_V_per_m2": 0.043, "asymmetry": 0.0, "Vzz_axis": "along c (towards a neighbouring S)", "isotope": "67Zn", "quadrupole_coupling_size_MHz": 0.125, "highest_NQR_line_MHz": 0.038}, "Zn7": {"Vzz_1e21_V_per_m2": 0.029, "asymmetry": 0.0, "Vzz_axis": "along c (towards a neighbouring S)", "isotope": "67Zn", "quadrupole_coupling_size_MHz": 0.084, "highest_NQR_line_MHz": 0.025}, "Zn8": {"Vzz_1e21_V_per_m2": 0.042, "asymmetry": 0.0, "Vzz_axis": "along c (towards a neighbouring S)", "isotope": "67Zn", "quadrupole_coupling_size_MHz": 0.124, "highest_NQR_line_MHz": 0.037}, "Zn9": {"Vzz_1e21_V_per_m2": 0.028, "asymmetry": 0.0, "Vzz_axis": "along c (towards a neighbouring S)", "isotope": "67Zn", "quadrupole_coupling_size_MHz": 0.082, "highest_NQR_line_MHz": 0.025}, "Zn10": {"Vzz_1e21_V_per_m2": -0.076, "asymmetry": 0.0, "Vzz_axis": "along c (towards a neighbouring S)", "isotope": "67Zn", "quadrupole_coupling_size_MHz": 0.225, "highest_NQR_line_MHz": 0.068}, "Zn11": {"Vzz_1e21_V_per_m2": 0.009, "asymmetry": 0.0, "Vzz_axis": "along c (towards a neighbouring S)", "isotope": "67Zn", "quadrupole_coupling_size_MHz": 0.028, "highest_NQR_line_MHz": 0.008}, "Zn12": {"Vzz_1e21_V_per_m2": 0.042, "asymmetry": 0.0, "Vzz_axis": "along c (towards a neighbouring S)", "isotope": "67Zn", "quadrupole_coupling_size_MHz": 0.124, "highest_NQR_line_MHz": 0.037}, "Zn13": {"Vzz_1e21_V_per_m2": 0.027, "asymmetry": 0.0, "Vzz_axis": "along c (towards a neighbouring S)", "isotope": "67Zn", "quadrupole_coupling_size_MHz": 0.08, "highest_NQR_line_MHz": 0.024}, "Zn14": {"Vzz_1e21_V_per_m2": 0.011, "asymmetry": 0.0, "Vzz_axis": "along c (towards a neighbouring S)", "isotope": "67Zn", "quadrupole_coupling_size_MHz": 0.032, "highest_NQR_line_MHz": 0.009}, "Zn15": {"Vzz_1e21_V_per_m2": -0.075, "asymmetry": 0.0, "Vzz_axis": "along c (towards a neighbouring S)", "isotope": "67Zn", "quadrupole_coupling_size_MHz": 0.222, "highest_NQR_line_MHz": 0.067}, "Zn16": {"Vzz_1e21_V_per_m2": -0.073, "asymmetry": 0.0, "Vzz_axis": "along c (towards a neighbouring S)", "isotope": "67Zn", "quadrupole_coupling_size_MHz": 0.216, "highest_NQR_line_MHz": 0.065}, "Zn17": {"Vzz_1e21_V_per_m2": -0.075, "asymmetry": 0.0, "Vzz_axis": "along c (towards a neighbouring S)", "isotope": "67Zn", "quadrupole_coupling_size_MHz": 0.221, "highest_NQR_line_MHz": 0.066}, "Zn18": {"Vzz_1e21_V_per_m2": -0.074, "asymmetry": 0.0, "Vzz_axis": "along c (towards a neighbouring S)", "isotope": "67Zn", "quadrupole_coupling_size_MHz": 0.22, "highest_NQR_line_MHz": 0.066}, "Zn19": {"Vzz_1e21_V_per_m2": 0.009, "asymmetry": 0.0, "Vzz_axis": "along c (towards a neighbouring S)", "isotope": "67Zn", "quadrupole_coupling_size_MHz": 0.026, "highest_NQR_line_MHz": 0.008}, "Zn20": {"Vzz_1e21_V_per_m2": 0.011, "asymmetry": 0.0, "Vzz_axis": "along c (towards a neighbouring S)", "isotope": "67Zn", "quadrupole_coupling_size_MHz": 0.034, "highest_NQR_line_MHz": 0.01}, "Zn21": {"Vzz_1e21_V_per_m2": 0.011, "asymmetry": 0.0, "Vzz_axis": "along c (towards a neighbouring S)", "isotope": "67Zn", "quadrupole_coupling_size_MHz": 0.031, "highest_NQR_line_MHz": 0.009}, "Zn22": {"Vzz_1e21_V_per_m2": 0.013, "asymmetry": 0.0, "Vzz_axis": "along c (towards a neighbouring S)", "isotope": "67Zn", "quadrupole_coupling_size_MHz": 0.038, "highest_NQR_line_MHz": 0.011}, "Zn23": {"Vzz_1e21_V_per_m2": 0.042, "asymmetry": 0.0, "Vzz_axis": "along c (towards a neighbouring S)", "isotope": "67Zn", "quadrupole_coupling_size_MHz": 0.124, "highest_NQR_line_MHz": 0.037}, "Zn24": {"Vzz_1e21_V_per_m2": 0.03, "asymmetry": 0.0, "Vzz_axis": "along c (towards a neighbouring S)", "isotope": "67Zn", "quadrupole_coupling_size_MHz": 0.088, "highest_NQR_line_MHz": 0.026}, "Zn25": {"Vzz_1e21_V_per_m2": 0.042, "asymmetry": 0.0, "Vzz_axis": "along c (towards a neighbouring S)", "isotope": "67Zn", "quadrupole_coupling_size_MHz": 0.123, "highest_NQR_line_MHz": 0.037}, "Zn26": {"Vzz_1e21_V_per_m2": 0.028, "asymmetry": 0.0, "Vzz_axis": "along c (towards a neighbouring S)", "isotope": "67Zn", "quadrupole_coupling_size_MHz": 0.083, "highest_NQR_line_MHz": 0.025}, "S1": {"Vzz_1e21_V_per_m2": 0.076, "asymmetry": 0.0, "isotope": "33S", "quadrupole_coupling_size_MHz": 0.128, "highest_NQR_line_MHz": 0.064}, "S2": {"Vzz_1e21_V_per_m2": 0.0}, "S3": {"Vzz_1e21_V_per_m2": 0.2, "asymmetry": 0.0, "isotope": "33S", "quadrupole_coupling_size_MHz": 0.341, "highest_NQR_line_MHz": 0.17}, "S4": {"Vzz_1e21_V_per_m2": 0.006, "asymmetry": 0.0, "isotope": "33S", "quadrupole_coupling_size_MHz": 0.01, "highest_NQR_line_MHz": 0.005}, "S5": {"Vzz_1e21_V_per_m2": 0.015, "asymmetry": 0.0, "isotope": "33S", "quadrupole_coupling_size_MHz": 0.025, "highest_NQR_line_MHz": 0.012}, "S6": {"Vzz_1e21_V_per_m2": 0.08, "asymmetry": 0.0, "isotope": "33S", "quadrupole_coupling_size_MHz": 0.134, "highest_NQR_line_MHz": 0.067}, "S7": {"Vzz_1e21_V_per_m2": 0.012, "asymmetry": 0.0, "isotope": "33S", "quadrupole_coupling_size_MHz": 0.02, "highest_NQR_line_MHz": 0.01}, "S8": {"Vzz_1e21_V_per_m2": 0.076, "asymmetry": 0.0, "isotope": "33S", "quadrupole_coupling_size_MHz": 0.127, "highest_NQR_line_MHz": 0.063}, "S9": {"Vzz_1e21_V_per_m2": 0.011, "asymmetry": 0.0, "isotope": "33S", "quadrupole_coupling_size_MHz": 0.018, "highest_NQR_line_MHz": 0.009}, "S10": {"Vzz_1e21_V_per_m2": 0.198, "asymmetry": 0.0, "isotope": "33S", "quadrupole_coupling_size_MHz": 0.332, "highest_NQR_line_MHz": 0.166}, "S11": {"Vzz_1e21_V_per_m2": 0.0}, "S12": {"Vzz_1e21_V_per_m2": 0.015, "asymmetry": 0.0, "isotope": "33S", "quadrupole_coupling_size_MHz": 0.025, "highest_NQR_line_MHz": 0.013}, "S13": {"Vzz_1e21_V_per_m2": 0.081, "asymmetry": 0.0, "isotope": "33S", "quadrupole_coupling_size_MHz": 0.137, "highest_NQR_line_MHz": 0.068}, "S14": {"Vzz_1e21_V_per_m2": 0.005, "asymmetry": 0.0, "isotope": "33S", "quadrupole_coupling_size_MHz": 0.0087, "highest_NQR_line_MHz": 0.0044}, "S15": {"Vzz_1e21_V_per_m2": 0.2, "asymmetry": 0.0, "isotope": "33S", "quadrupole_coupling_size_MHz": 0.338, "highest_NQR_line_MHz": 0.169}, "S16": {"Vzz_1e21_V_per_m2": 0.2, "asymmetry": 0.0, "isotope": "33S", "quadrupole_coupling_size_MHz": 0.338, "highest_NQR_line_MHz": 0.169}, "S17": {"Vzz_1e21_V_per_m2": 0.199, "asymmetry": 0.0, "isotope": "33S", "quadrupole_coupling_size_MHz": 0.334, "highest_NQR_line_MHz": 0.167}, "S18": {"Vzz_1e21_V_per_m2": 0.198, "asymmetry": 0.0, "isotope": "33S", "quadrupole_coupling_size_MHz": 0.333, "highest_NQR_line_MHz": 0.166}, "S19": {"Vzz_1e21_V_per_m2": 0.0}, "S20": {"Vzz_1e21_V_per_m2": 0.0}, "S21": {"Vzz_1e21_V_per_m2": 0.007, "asymmetry": 0.0, "isotope": "33S", "quadrupole_coupling_size_MHz": 0.011, "highest_NQR_line_MHz": 0.006}, "S22": {"Vzz_1e21_V_per_m2": 0.006, "asymmetry": 0.0, "isotope": "33S", "quadrupole_coupling_size_MHz": 0.0093, "highest_NQR_line_MHz": 0.0046}, "S23": {"Vzz_1e21_V_per_m2": 0.015, "asymmetry": 0.0, "isotope": "33S", "quadrupole_coupling_size_MHz": 0.025, "highest_NQR_line_MHz": 0.012}, "S24": {"Vzz_1e21_V_per_m2": 0.078, "asymmetry": 0.0, "isotope": "33S", "quadrupole_coupling_size_MHz": 0.131, "highest_NQR_line_MHz": 0.065}, "S25": {"Vzz_1e21_V_per_m2": 0.011, "asymmetry": 0.0, "isotope": "33S", "quadrupole_coupling_size_MHz": 0.018, "highest_NQR_line_MHz": 0.009}, "S26": {"Vzz_1e21_V_per_m2": 0.074, "asymmetry": 0.0, "isotope": "33S", "quadrupole_coupling_size_MHz": 0.125, "highest_NQR_line_MHz": 0.062}}}, "structure": {"cell": {"a": 3.81, "c": 80.954}, "sites": [["Zn", "1a", 0, 0, 0], ["Zn", "1a", 0, 0, 0.077], ["Zn", "1a", 0, 0, 0.1923], ["Zn", "1a", 0, 0, 0.3077], ["Zn", "1a", 0, 0, 0.423], ["Zn", "1a", 0, 0, 0.5383], ["Zn", "1a", 0, 0, 0.6153], ["Zn", "1a", 0, 0, 0.7692], ["Zn", "1a", 0, 0, 0.8462], ["Zn", "1b", "1/3", "2/3", 0.0385], ["Zn", "1b", "1/3", "2/3", 0.1539], ["Zn", "1b", "1/3", "2/3", 0.2692], ["Zn", "1b", "1/3", "2/3", 0.3462], ["Zn", "1b", "1/3", "2/3", 0.4615], ["Zn", "1b", "1/3", "2/3", 0.5768], ["Zn", "1b", "1/3", "2/3", 0.6923], ["Zn", "1b", "1/3", "2/3", 0.8077], ["Zn", "1b", "1/3", "2/3", 0.9231], ["Zn", "1c", "2/3", "1/3", 0.1154], ["Zn", "1c", "2/3", "1/3", 0.2307], ["Zn", "1c", "2/3", "1/3", 0.3846], ["Zn", "1c", "2/3", "1/3", 0.4999], ["Zn", "1c", "2/3", "1/3", 0.6538], ["Zn", "1c", "2/3", "1/3", 0.7308], ["Zn", "1c", "2/3", "1/3", 0.8846], ["Zn", "1c", "2/3", "1/3", 0.9616], ["S", "1a", 0, 0, 0.0482], ["S", "1a", 0, 0, 0.1635], ["S", "1a", 0, 0, 0.2788], ["S", "1a", 0, 0, 0.3942], ["S", "1a", 0, 0, 0.5095], ["S", "1a", 0, 0, 0.5865], ["S", "1a", 0, 0, 0.7404], ["S", "1a", 0, 0, 0.8173], ["S", "1a", 0, 0, 0.9712], ["S", "1b", "1/3", "2/3", 0.0096], ["S", "1b", "1/3", "2/3", 0.125], ["S", "1b", "1/3", "2/3", 0.2403], ["S", "1b", "1/3", "2/3", 0.3173], ["S", "1b", "1/3", "2/3", 0.4327], ["S", "1b", "1/3", "2/3", 0.548], ["S", "1b", "1/3", "2/3", 0.6634], ["S", "1b", "1/3", "2/3", 0.7788], ["S", "1b", "1/3", "2/3", 0.8942], ["S", "1c", "2/3", "1/3", 0.0866], ["S", "1c", "2/3", "1/3", 0.2019], ["S", "1c", "2/3", "1/3", 0.3558], ["S", "1c", "2/3", "1/3", 0.4711], ["S", "1c", "2/3", "1/3", 0.625], ["S", "1c", "2/3", "1/3", 0.7019], ["S", "1c", "2/3", "1/3", 0.8558], ["S", "1c", "2/3", "1/3", 0.9328]], "relaxed_in": "r²SCAN", "starting_structure": "a calculated one from the Materials Project"}, "ground_state": {"method": "r²SCAN", "program": "dft", "energy_above_hull_meV_per_atom": 0, "magnetic_order": "none"}, "notes_on_the_results": {"notes": ["At S2, S11, S19 and S20, Vzz is under 0.005 in size, and is counted as zero."]}, "run_times": {"this_property": ["r²SCAN single point with electric field gradients (52 atoms, 100 k-points): 50 s on 16 vCPUs (Intel Xeon)."]}}